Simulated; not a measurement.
{"formula": "Cs2Li2BaBr6", "space_group": "C2/m", "property": "Bader charges", "method": {"name": "r²SCAN+rVV10, with Bader's analysis of the density", "program": "our DFT code", "known_error": "In our tests on over 100 crystals, our DFT code's and VASP's mean charges of an element differed by 0.01 e in the median, and by about 0.3 e at most, in perchlorates, where our DFT code's match a calculation with all the electrons."}, "notes": ["A Bader charge is not an oxidation state: in a salt it's usually smaller, and in an alloy it also counts how the atoms share the space.", "Our own script averages the atoms' charges, and gives any maximum of the density on a bond between two like atoms of a non-metal or metalloid to those atoms.", "The remaining notes are on the crystal's structure and ground state.", "The gap of a halide in r²SCAN+rVV10 is typically 25 to 35% too narrow, by our tests."], "structure": {"cell": {"a": 13.78, "b": 7.979, "c": 8.596, "beta": 116.14}, "sites": [["Cs", "4i", 0.2148, 0, 0.686], ["Li", "4i", 0.4452, 0, 0.2713], ["Ba", "2a", 0, 0, 0], ["Br", "4i", 0.2529, 0, 0.1317], ["Br", "8j", 0.0531, 0.253, 0.3136]], "relaxed_in": "r²SCAN+rVV10", "starting_structure": "a calculated one from the Alexandria database"}, "values": {"mean_charges_e": {"Cs": 0.86, "Li": 0.89, "Ba": 1.56, "Br": -0.85}, "mean_basin_volumes_Å3": {"Cs": 41.9, "Li": 4.2, "Ba": 28.2, "Br": 48.5}}, "ground_state": {"method": "r²SCAN+rVV10", "program": "our DFT code", "energy_above_hull_meV_per_atom": 88, "magnetic_order": "none"}, "notes_on_the_results": {"notes": ["The basins leave out 3% of the cell, where the density is under 0.001 electrons per bohr³."]}, "run_times": {"this_property": ["Our DFT code, r²SCAN+rVV10 single point with Bader charges (11 atoms, 96 k-points): 14 s on 16 vCPUs (Intel Xeon)."]}}